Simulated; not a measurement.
{"formula": "Nd10OSe14", "space_group": "I4_1/acd", "property": "relaxed structure and ground state", "method": {"name": "r²SCAN+D3", "program": "our DFT code", "in_general": "The crystal is relaxed with density functional theory in our DFT code, a plane-wave PAW code, using r²SCAN+D3, with spin. That is r²SCAN, a meta-GGA functional, with the D3(BJ) correction for dispersion forces. DFT starts from a learned potential's guess (PET-MAD or PET-OMat) where that lies near the starting structure, and from the starting structure too where the guess goes far. A few collinear magnetic orders are tried wherever a moment survives, and the relaxation keeps the starting symmetry unless such an order lowers it. All this is at 0 K, for perfectly ordered crystals, without zero-point energy, spin–orbit coupling or a Hubbard U. D3 adds an attraction between pairs of atoms, whose strength goes by their elements and their numbers of neighbours. It is used with Becke–Johnson damping and without its three-body term. D4 has one, but its pair terms differ too, since they depend on charges and have other fitted numbers. In the binding between layers, chains or molecules, that difference outweighed the triples in about half of 38 crystals that we compared. For some elements the pairs' strength can change abruptly with the number of neighbours, which put steps of up to 75 meV per atom in the energies of their measured crystals as we scaled the cells. Such steps turned up with Cr, Mn, Fe, Co, Ni, Ge, Mo, Tc, Ru, Pd, In, Sn, W, Re, Tl and Pb, though seldom with some of them.", "caveats": ["Holding 4f in the core leaves false steps in formation energy. Beyond La's own error against measurement, our sesquioxides in plain r²SCAN are bound too weakly by 0.4 eV for each Pr, 0.25 for Nd and 0.1 for Sm, and too strongly by up to 0.1 for Tb to Er and 0.2 for Tm.", "The steps are smaller in alloys. The energy above competing phases mostly cancels these steps. A frozen 4f shell overstates the lanthanides' contraction. In our r²SCAN tests against measured cells, insulators' volumes were typically 2% too large with Pr or Nd and 1 to 2% too small with Dy to Tm, against 0.5% too large with Y, La or Lu.", "Our PAW files hold the 4f electrons of Nd in the core, as those of a trivalent ion, so its 4f moments and levels are left out unless a method treats that shell by name."]}, "notes": ["Nd is calculated as trivalent, with its 4f electrons held in the core, so their moment and levels are left out. Its PAW file is pslibrary's, regenerated by Quantum ESPRESSO 7.5's atomic code with an added f projector that was set by agreement with VASP.", "Holding 4f in the core leaves false steps in formation energy. Beyond La's own error against measurement, our sesquioxides in plain r²SCAN are bound too weakly by 0.4 eV for each Pr, 0.25 for Nd and 0.1 for Sm, and too strongly by up to 0.1 for Tb to Er and 0.2 for Tm. Gd's and Lu's, with 4f in the valence, are 0.15 and 0.2 too weak on that scale. The steps are smaller in alloys. The energy above competing phases mostly cancels these steps. A frozen 4f shell overstates the lanthanides' contraction. In our r²SCAN tests against measured cells, insulators' volumes were typically 2% too large with Pr or Nd and 1 to 2% too small with Dy to Tm, against 0.5% too large with Y, La or Lu."], "values": {"volume_Å3_per_atom": 25.29, "density_g_per_cm3": 6.73, "formation_energy_eV_per_atom": -2.332, "band_gap_eV": 1.74, "least_direct_gap_eV": 1.77, "magnetic_order_without_4f_moments": "none"}, "structure": {"origin_choice": 2, "cell": {"a": 15.64, "c": 20.681}, "sites": [["Nd", "16f", 0.1336, 0.3836, 0.125], ["Nd", "32g", 0.0049, 0.1209, 0.8096], ["Nd", "32g", 0.1297, 0.0272, 0.0474], ["O", "8a", 0, 0.25, 0.375], ["Se", "16e", 0.3539, 0, 0.25], ["Se", "32g", 0.0226, 0.1185, 0.5026], ["Se", "32g", 0.0385, 0.0705, 0.1717], ["Se", "32g", 0.1564, 0.0714, 0.9071]], "relaxed_in": "r²SCAN+D3", "starting_structure": "a measured one from the Crystallography Open Database", "before_relaxation": {"space_group": "I4_1/acd", "origin_choice": 2, "cell": {"a": 15.598, "c": 20.629}, "sites": [["Nd", "16f", 0.1338, 0.3838, 0.125], ["Nd", "32g", 0.0046, 0.1208, 0.8093], ["Nd", "32g", 0.1296, 0.0269, 0.0474], ["O", "8a", 0, 0.25, 0.375], ["Se", "16e", 0.354, 0, 0.25], ["Se", "32g", 0.0225, 0.1188, 0.5024], ["Se", "32g", 0.0388, 0.0706, 0.1716], ["Se", "32g", 0.157, 0.0711, 0.9073]]}}, "measured": ["The calculation began from the structure of COD 1508489 (Weber et al., Crystals, 2012, doi:10.3390/cryst2031136)."], "notes_on_the_results": {"notes": ["Relaxed Nd₁₀OSe₁₄: space group I4_1/acd, 100 atoms in the primitive cell, 25.29 Å³ per atom, 6.73 g/cm³", "Neighbours: Nd1 has 8 Se at 2.95 to 3.17 Å. Nd2 has 1 O at 2.43 Å and 7 Se at 2.89 to 3.44 Å [1 more Se at 4.01 Å]. Nd3 has 8 Se (7 at 2.93 to 3.05 and 1 at 3.54 Å) and 1 Nd at 3.81 Å. O has 4 Nd at 2.43 Å. Se1 has 6 Nd (2 at 2.95, 2 at 3.16 and 2 at 3.17 Å). Se2 has 5 Nd (4 at 2.89 to 3.07 and 1 at 3.44 Å). Se3 has 5 Nd at 2.95 to 3.09 Å. Se4 has 6 Nd at 2.98 to 3.54 Å.", "Formation energy: −2.332 eV per atom, from double hcp Nd (space group P6_3/mmc), O₂ molecules and trigonal Se (space group P3_121).", "Magnetism: no moments survive from a start with parallel spins. Nd's 4f moment is left out, since its 4f electrons are held in the core.", "Band gap (r²SCAN+D3): 1.74 eV, indirect, from Γ to a point near k = (0, 0, 0.33). At their nearest, the two edges' k-points lie 0.10 Å⁻¹ apart. The least direct gap is 1.77 eV, at Γ. Here k is in the reciprocal axes of the conventional cell."]}, "run_times": {"this_calculation": ["The learned potential PET-OMat, first guess at the structure, which DFT may not use (100 atoms): 11 s on 4 vCPUs (AMD EPYC).", "Our DFT code, r²SCAN+D3 single point, 2 runs (100 atoms): 52 s (16 k-points) and 58 s (4 k-points, spin-polarised) on 16 vCPUs (AMD EPYC).", "Our DFT code, r²SCAN+D3 relaxation (100 atoms, 4 k-points, 6 steps): 70 s on 16 vCPUs (AMD EPYC).", "Our DFT code, r²SCAN+D3 single point with band energies, 2 runs (100 atoms, 4 k-points): 75 s (bands at 14 k-points) and 3.1 min (bands at 25 k-points) on 16 vCPUs (AMD EPYC).", "s-dftd3, D3 dispersion energies at several volumes (100 atoms): 1 s on 4 vCPUs (AMD EPYC).", "Together these used 2.0 vCPU-hours."]}}